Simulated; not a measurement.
{"formula": "MnNb2O6", "space_group": "Pbcn", "property": "the electronic and static permittivities, Born charges and optical vibrations at Γ", "method": {"name": "the dielectric response, starting from the crystal as relaxed in r²SCAN+D4", "program": "our DFT code", "run_in": "r²SCAN+D4, with HSE06's ε∞", "as_run": ["Our DFT code calculated the vibrations at Γ and the Born charges in r²SCAN+D4, from the forces and the Berry phases with atoms moved, for the relaxed crystal, in its magnetic order. Perturbation theory here doesn't take that functional with spin, so the electronic permittivity is HSE06's, on the same structure. In our tests HSE06's electronic permittivity was 5% below the measured one in MnO, and 7 to 25% below PBEsol+U's in four oxides."], "by_quantity": ["birefringence: HSE06, on the structure from r²SCAN+D4, of the electrons alone, at long wavelengths; in size", "electronic permittivity: HSE06, on the structure from r²SCAN+D4", "refractive index: HSE06, on the structure from r²SCAN+D4, of the electrons alone, at long wavelengths"], "in_general": "Perturbation theory gives the electronic permittivity and, except in most magnets, the Born charges. Where it can't take the ground state's functional, another stands in. Harmonic vibrations give the ions' part. Against measurements, r²SCAN's electronic permittivity was typically 5% off (HSE06's 2%), at worst 31% high or 66% low, and the top frequency 3%. Across 120 crystals, r²SCAN's static permittivity was typically 4% off below 20, and 21% above. Our DFT code gives the electrons' response and force constants. A repeat uses VASP. Our own scripts take slopes where runs give only forces or Berry phases, impose symmetry and sum rules, find the modes, and apply Gonze and Lee's formulas."}, "notes": ["Our DFT code calculated the vibrations at Γ and the Born charges in r²SCAN+D4, from the forces and the Berry phases with atoms moved, for the relaxed crystal, in its magnetic order. Perturbation theory here doesn't take that functional with spin, so the electronic permittivity is HSE06's, on the same structure. In our tests HSE06's electronic permittivity was 5% below the measured one in MnO, and 7 to 25% below PBEsol+U's in four oxides."], "structure": {"cell": {"a": 14.365, "b": 5.747, "c": 5.059}, "sites": [["Mn", "4c", 0, 0.1755, 0.25], ["Nb", "8d", 0.1615, 0.3178, 0.7567], ["O", "8d", 0.0809, 0.1157, 0.9075], ["O", "8d", 0.0974, 0.3989, 0.4365], ["O", "8d", 0.2443, 0.3743, 0.0849]], "relaxed_in": "r²SCAN+D4", "starting_structure": "a measured one from the Crystallography Open Database"}, "values": {"electronic_permittivity": "4.98 (in HSE06, on the structure from r²SCAN+D4)", "static_permittivity": 23.1, "refractive_index": "2.231 (in HSE06, on the structure from r²SCAN+D4)", "birefringence": "0.105 (in HSE06, on the structure from r²SCAN+D4)", "lowest_optical_vibration_at_Γ_in_cm⁻¹": "69 (in r²SCAN+D4)", "highest_vibration_at_Γ_without_the_longitudinal_shift_in_cm⁻¹": "840 (in r²SCAN+D4)", "highest_vibration_at_Γ_with_the_longitudinal_shift_in_cm⁻¹": 865}, "notes_on_the_results": {"notes": ["Electronic permittivity ε∞, with the ions held: 4.97 along a, 4.75 along b and 5.22 along c, with a mean of 4.98. Well below the gap and above the vibrations, the mean gives a refractive index of 2.231, and the birefringence is 0.105.", "Born charges in e, as means over directions: Mn +2.78 (principal values +2.56, +2.57 and +3.22), Nb +6.22 (principal values +5.17, +6.26 and +7.22), O1 −2.21 (principal values −3.93, −1.54 and −1.15), O2 −2.54 (principal values −4.22, −2.27 and −1.14), O3 −2.86 (principal values −5.08, −2.49 and −1.01).", "Static permittivity, with the ions free and the cell held: 18.2 along a, 19.8 along b and 31.1 along c, with a mean of 23.1. Of the 18.1 that the ions add to the mean, 3.17 comes from the vibration at 240 cm⁻¹ (kinetic energy 53% O, 25% Mn and 22% Nb), 2.22 from that at 222 cm⁻¹ (67% O and 29% Nb) and 2.00 from that at 253 cm⁻¹ (49% Nb and 48% O). The lowest vibration that adds 0.1 or more is at 130 cm⁻¹ (71% Nb and 25% Mn), and adds 0.25. The polar vibrations' mean frequency, weighted by what each adds and taken over inverse squares, is 240 cm⁻¹.", "Optical vibrations at Γ, without the longitudinal shift, run from 69 to 840 cm⁻¹, and number 105. The lowest one's kinetic energy is 71% Nb and 28% O, and the highest one's 83% O and 16% Nb. With the field that a long polar wave brings, the highest frequency in any direction is 865 cm⁻¹.", "For comparison, the crystal was relaxed again and calculated wholly in PBEsol, with a U of 3.9 eV on Mn, without dispersion forces. Its volume there is 1.3% larger. That gives a mean electronic permittivity of 5.62 and a static one of 24.0, with the lowest vibration at 66 cm⁻¹."]}, "run_times": {"this_calculation": ["Our DFT code, r²SCAN+D4 finite-difference Γ-point phonons with their ground state (36 atoms, 40 k-points, spin-polarised): 32 min on 16 vCPUs (AMD EPYC).", "Our DFT code, r²SCAN+D4 single point with Berry-phase polarisation, 28 runs (36 atoms, 60 k-points, spin-polarised): 2.6 to 9.2 min each on 16 vCPUs, summing to 2.3 h.", "Our DFT code, HSE06 single point (36 atoms, 12 k-points, spin-polarised): 74 s on 16 vCPUs (AMD EPYC).", "Our DFT code, HSE06 DFPT permittivity and Born charges with their ground state (36 atoms, 12 k-points, spin-polarised): 15 min on 32 vCPUs (AMD EPYC).", "Our DFT code, PBEsol+U single point (36 atoms, 24 k-points, spin-polarised): 30 s on 4 vCPUs (AMD EPYC).", "Our DFT code, PBEsol+U single point (36 atoms, 100 k-points, spin-polarised): 65 s on 16 vCPUs (Intel Xeon).", "Our DFT code, PBEsol+U relaxation (36 atoms, 24 k-points, spin-polarised, 7 steps): 32 s on 16 vCPUs (Intel Xeon).", "Our DFT code, PBEsol+U single point with band energies, 3 runs (36 atoms, 100 k-points, spin-polarised): from 44 s (bands at 14 k-points) to 76 s (bands at 48 k-points) on 16 vCPUs, summing to 2.8 min.", "Our DFT code, PBEsol+U DFPT Γ-point phonons, permittivity and Born charges with their ground state (36 atoms, 40 k-points, 160-point k-mesh for the field's response in a reduced basis, spin-polarised): 49 min on 16 vCPUs (AMD EPYC).", "Together these used 68 vCPU-hours."]}}